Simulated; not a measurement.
{"formula": "Rb4Ce3TbS8", "space_group": "R-3m", "property": "effective masses", "method": {"name": "r²SCAN+rVV10 without spin–orbit coupling or phonons, as the bare bands' conductivity masses, averaged over each edge's carriers at 300 K", "program": "Our DFT code and BoltzTraP2 26.3.1", "known_error": "We have no test on magnets or on bands as narrow as its holes', whose masses depend strongly on the functional, and whose real carriers often hop as small polarons."}, "notes": ["A carrier's mass is the harmonic mean over directions.", "The distance to the next band is the least at one k-point, among the states within 0.1 eV of the edge.", "The masses are averaged over magnetic domains.", "Real 4f levels, which are left out, can lie within the gap, and then take the place of a band edge.", "The moments are held in their order, which a real crystal may have lost at 300 K. Another order, even of nearly the same energy, can halve or double a heavy mass.", "Values are capped at 50 mₑ. A heavier mass is only rough, and the interpolation's noise can make it far too light.", "The calculated cell is nearly 8 copies of a smaller one. That folds the bands, so the next band can be the same one, brought from another wavevector.", "The remaining notes are on the crystal's structure and ground state.", "Tb is calculated as trivalent, with its 4f electrons held in the core, so their moment and levels are left out. Its PAW file is pslibrary's, regenerated with an added f projector that was set by agreement with VASP.", "r²SCAN leaves the 4f electron of trivalent Ce at the Fermi level, which can make an insulator a metal. A partly filled 4f shell has several states in r²SCAN, and a calculation can end in one that is up to 0.1 eV per atom above the lowest.", "r²SCAN+rVV10 can choose the wrong magnetic order, or give one to a crystal that really has none."], "caution": "Some of these results are doubtful; see the notes after them.", "values": {"electron_mass_mₑ": 1.1, "electron_masses_by_direction_mₑ": {"in the ab plane": 1.1, "along c": 1.0}, "electron_density_of_states_mass_mₑ": 1.1, "effective_density_of_conduction_states_at_300_K_per_cm3": 2.7e+19, "distance_to_the_next_conduction_band_of_its_spin_eV": 0.02, "hole_mass_mₑ": "over 50", "hole_masses_by_direction_mₑ": {"in the ab plane": "over 50", "along c": "over 50"}, "hole_density_of_states_mass_mₑ": 24, "effective_density_of_valence_states_at_300_K_per_cm3": 3e+21, "distance_to_the_next_valence_band_of_its_spin_eV": 0.02}, "structure": {"cell": {"a": 8.395, "c": 22.815}, "sites": [["Rb", "3a", 0, 0, 0], ["Rb", "9e", 0.5, 0, 0], ["Ce", "9d", 0.5, 0, 0.5], ["Tb", "3b", 0, 0, 0.5], ["S", "6c", 0, 0, 0.2333], ["S", "18h", 0.1624, 0.8376, 0.5658]], "relaxed_in": "r²SCAN+rVV10", "starting_structure": "a calculated one from the Alexandria database"}, "ground_state": {"method": "r²SCAN+rVV10", "program": "our DFT code", "energy_above_hull_meV_per_atom": 4, "magnetic_order_without_the_4f_moments_of_Tb": "antiferromagnetic", "kind_of_order_is_decided_in_this_method": false}, "notes_on_the_results": {"notes": ["Holes: 2600 mₑ in the ab plane and 4000 along c, with a harmonic mean of 2900. Their density-of-states mass, with all bands and valleys, is 24.3 mₑ. At the edge's own wavevector, the next band of its spin lies 0.03 eV lower. Among the states within 0.1 eV of the edge, that vertical distance falls to about 0.02 eV.", "The gap of these bands, 0.81 eV, is well under HSE06's, 2.88, so their edges may be other states than the real ones, or have other shapes.", "The conduction band may be cerium's 4f, which r²SCAN misplaces.", "The remaining notes are on the crystal's structure and ground state.", "The magnetic order is undecided, since the states that were compared may fill their orbitals differently.", "Beside the open 4f shell of trivalent Ce, the gap in r²SCAN+rVV10 usually opens at the 4f levels, and one of this size was typically a third of HSE06's in our tests."]}, "run_times": {"this_property": ["Our DFT code, r²SCAN+rVV10 single point with band energies, 6 runs (32 atoms, 48 k-points, spin-polarised): from 60 s (bands at 22 k-points) to 16 min (bands at 320 k-points) on 16 vCPUs, summing to 33 min.", "BoltzTraP2, band interpolation and Boltzmann transport (32 atoms, 32 bands, 206 irreducible k-points): 8 s on 4 vCPUs (AMD EPYC).", "Together these used 8.7 vCPU-hours."]}}